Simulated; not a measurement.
{"material": "amorphous Si₅₁Li₃₃B₁₆ oxide", "nominal_atomic_percent": {"B": 6.6, "Li": 13.61, "O": 58.76, "Si": 21.03}, "how_its_cells_were_made": "The learned potential PET-MAD-S 1.6 cooled 6 melts of about 99 atoms (starting temperature 3900 to 4200 K) at 110 to 120 K/ps, with its pressure corrected to DFT's, to 45% of their starting temperature, and then to 300 K in a few ps. VASP, in r²SCAN+rVV10 without spin, then relaxed each glass's atoms and volume at 0 K. Springs kept the hot anions from pairing. So fast a quench leaves more disorder than a real glass has, and the composition may really crystallise or unmix.", "cell": "Number 5 of 6. One cell's values scatter about the glass's.", "atoms_in_the_cell": {"B": 7, "Li": 13, "O": 57, "Si": 20}, "structure": {"method": "A learned potential's quench, last relaxed in r²SCAN+rVV10 by our DFT code.", "cubic_cell_side_angstrom": 10.615, "positions_angstrom": {"B": [[6.16, 8.8, 4.78], [3.6, 4.31, 3.77], [0.08, 8.49, 4.34], [7.49, 3.11, 5.9], [8.99, 8.46, 8.38], [4.6, 7.72, 6.53], [1.36, 5.06, 8.11]], "Li": [[5.09, 3.3, 6.01], [6.57, 9.2, 7.48], [7.72, 0.75, 8.79], [8.81, 5.26, 4.01], [5.99, 2.97, 3.39], [5.96, 5.55, 5.24], [3.3, 5.22, 6.07], [0.24, 4.44, 2.41], [7.31, 7.43, 2.99], [1.32, 2.89, 6.77], [8.85, 4.71, 6.96], [1.72, 6.16, 0.38], [0.24, 5.59, 5.52]], "O": [[0.94, 7.25, 4.51], [1.25, 5.99, 2.1], [7.39, 0.96, 2.13], [2.02, 7.71, 9.63], [0.51, 4.52, 7.26], [8.43, 9.32, 9.31], [7.31, 7.85, 4.91], [6.32, 5.52, 0.2], [1.09, 10.21, 9.36], [9.86, 8.2, 3.1], [7.74, 2.15, 10.2], [2.64, 0.49, 7.4], [7.26, 0.3, 7.12], [8.66, 4.58, 0.42], [9.48, 2.45, 1.57], [4.22, 6.39, 9.53], [0.06, 8.46, 0.52], [10.2, 2.88, 9.69], [4.37, 9.71, 1.63], [0.81, 9.75, 4.17], [1.47, 4.71, 9.49], [4.73, 7.16, 1.38], [10.3, 8.11, 8.52], [4.96, 1.1, 6.27], [9.04, 6.07, 5.7], [3.14, 2.93, 6.38], [6.68, 3.26, 1.56], [6.69, 0.01, 10.55], [7.53, 5.56, 2.67], [9.16, 1.43, 3.96], [0.48, 1.64, 5.56], [2.7, 1.06, 1.36], [4.67, 6.45, 6.21], [10.26, 3.94, 4.17], [3.13, 3.32, 2.89], [8.86, 2.93, 6.12], [6.85, 2.15, 5.1], [2.82, 0.7, 4.85], [5.53, 8.29, 3.56], [2.94, 7.88, 3.02], [8.09, 8.58, 1.21], [5.36, 8.75, 6.01], [9.84, 8.61, 5.48], [5.06, 1.61, 0.81], [9.77, 10.52, 1.79], [2.75, 5.38, 4.15], [1.37, 3.26, 1.03], [4.82, 4.2, 4.29], [2.03, 2.09, 9.31], [6.23, 8.06, 10.0], [3.65, 0.0, 9.83], [2.31, 5.98, 7.69], [6.55, 10.18, 4.62], [6.86, 4.16, 6.39], [3.78, 8.19, 7.61], [1.08, 1.62, 3.14], [8.18, 8.01, 7.38]], "Si": [[7.26, 4.78, 1.31], [8.63, 7.61, 5.81], [6.47, 0.67, 5.79], [0.7, 8.68, 9.67], [8.96, 1.15, 2.41], [2.13, 2.32, 2.15], [3.13, 7.09, 8.57], [3.39, 1.35, 6.23], [2.37, 0.52, 8.97], [4.02, 0.38, 0.75], [9.0, 3.03, 0.14], [6.68, 1.61, 0.8], [9.65, 8.92, 1.71], [5.39, 6.78, 10.58], [9.89, 2.56, 4.88], [1.14, 3.2, 10.04], [1.26, 0.63, 4.45], [7.31, 9.17, 10.51], [1.94, 6.63, 3.38], [4.37, 8.31, 2.46]]}}, "density": {"method": "The volume that VASP's r²SCAN+rVV10 gave after the learned potential's quench.", "known_error": "It was 4% from the measured density (root mean square) in 45 oxide glasses and dense films.", "g_per_cm3": 2.28}, "thermal_conductivity": {"method": "Calculated by the harmonic theory of Allen and Feldman, in r²SCAN+rVV10 without spin, by our plane-wave PAW DFT code. That relaxed the cell's atoms again at its volume, to 0.003 eV/Å, and found its force constants by perturbation theory, at 500 eV and Γ. They were interpolated to 4×4×4 wavevectors, with the long-ranged forces of the Born charges. A mode's diffusivity sums its couplings to the others by the heat flux, and we gave that sum's delta function a Gaussian's standard deviation of 1.6 meV, which is four spacings of the lower half of the modes. The modes have Bose–Einstein statistics, and the structure is frozen at every temperature. Anharmonicity, the long free paths of sound waves, any electrons' heat and a film's interfaces are left out.", "known_error": "It usually reads low, and it failed its check on films. For about 55 bulk oxide glasses at room temperature, it gave a median 0.8 of the measured value, and 0.65 to 1.1 for eight in ten. About a quarter of those were measured as diffusivities, which we multiplied by our own heat capacities. For 19 oxide and nitride films the median was 0.8 too, but that range was 0.5 to 1.6, and it predicted the changes between one laboratory's films no better than assuming none. In–Zn and In–Ga–Zn oxides read 0.45 to 0.75, and no oxide of Hf or Zr could be checked. Other temperatures are nearly unchecked, and the cold values can be much lower still, as Si₃N₄'s was at 100 K.", "at_300_k_w_per_m_k": 0.974, "along_x_y_and_z_at_300_k_w_per_m_k": [1.06, 1.06, 0.8], "by_temperature_w_per_m_k": {"100 K": 0.468, "150 K": 0.665, "200 K": 0.803, "250 K": 0.902, "300 K": 0.974, "400 K": 1.07, "500 K": 1.13, "600 K": 1.17}}, "dielectric_response": {"method": "Perturbation theory in r²SCAN+rVV10 by our DFT code, on a shifted 2×2×2 mesh, with the ions' part from the harmonic modes at Γ. One soft mode can dominate that part in a cell.", "known_error": "These weren't themselves checked against measurements. In 356 oxide cells both constants were a median 2% above those of a method in VASP, whose static constant erred by about 25% against measured oxides. That one was 1.6 to 1.8 times too high for five of nine films with much La or Zr, and only 0.4 to 0.6 of the four highest measured constants, those of Nb₂O₅, SrTa₂O₆, LaLuO₃ and a bismuth borate.", "electronic_dielectric_constant": 2.3, "static_dielectric_constant": 6.73, "mean_born_charges_e": {"B": 2.24, "Li": 1.05, "O": -1.63, "Si": 3.19}}, "run_times": ["r²SCAN+rVV10 relaxation, perturbation theory with a field and Allen–Feldman sums in our DFT code (97 atoms): 393 s on 16 vCPUs (AMD EPYC)."]}